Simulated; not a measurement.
{"material": "amorphous Al₀.₇Ti₀.₃O₁N₀.₄₃ on GaN", "family": "amorphous insulators on GaN and silicon carbide", "design": {"channel": "GaN", "host": "Al", "guest": "Ti", "share": 0.3, "nitrogen": 0.3}, "what": "one cell of amorphous Al₀.₇Ti₀.₃O₁N₀.₄₃", "formula": "Al35Ti15N21O51", "method": "Quenched from the melt with the learned potential PET-MAD, which also gave the vibrations, and relaxed with its cell in r²SCAN (our DFT code). The gap with vibrations is from one snapshot, so its difference from the gap at rest is noisy. A gap is at Γ. It passes over one filled level for every 20 anions, and up to as many empty ones that are spread over fewer than ten atoms. The optical permittivity is from r²SCAN in VASP.", "check_against_measurements": {"summary": "Barriers for holes were compared with 18 photoemission values from three groups, mostly of simple oxides on GaN. A change of insulator within one group's values was 0.63 eV off, against 1.03 eV for predicting no change, but among the metal oxides alone it was hardly better than predicting no change. Barriers for electrons failed the same check (1.6 eV off, no better than no change), and oxynitrides, the interface's own dipole and the other properties are unchecked.", "properties": {"barrier for holes": {"bar": "missed, with an error in a change of 0.63 eV, where 0.5 was allowed and predicting no change gives 1.03", "least_change_taken_as_resolved": "0.65 eV"}}, "failed": {"barrier for electrons": "an error in a change of 1.63 eV, against a bar of 0.50 and 1.60 for predicting no change"}}, "known_limit": "Against 12 measured cases on GaN and SiC, ten of this method's conduction edges were within about 0.8 eV, as often high as low. MgO's was about 3 eV too low, and that of an oxide of Al and Ti 1.5 eV too high. So a change in the barrier for electrons between insulators was no better than predicting none.", "caveats": ["By our own rule, a cell is partly crystallised if its cations' strongest Bragg peak is over half a perfect crystal's. Glassy ones have 0.15 to 0.4 of it, and some lie between.", "The hybrid's gaps of these glasses can miss those of real films by about 2 eV either way. Silica's is 9.9 eV against a measured 8.9 (Afanas'ev and Stesmans, 2000), and MgO's barriers on GaN are 2.3 eV for holes and 0.1 for electrons, against a measured 1.2 and 2.8 (Supardan and colleagues, 2019)."], "quench_ps": 13.8, "partly_crystallised": false, "density_g_cm3": 3.27, "optical_permittivity_zz": 4.121, "gap_ev": {"r2scan": 2.914, "hse06": 3.807, "dielectric_dependent_pbe0": 4.508, "dielectric_dependent_pbe0_with_vibrations": 4.347}, "cations": {"Al": {"anions_around": 4.229, "median_bond_angstrom": 1.819}, "Ti": {"anions_around": 5.333, "median_bond_angstrom": 1.954}}, "largest_force_left_ev_angstrom": 0.031, "structure_from_learned_potential": {"lattice_angstrom": [[11.226, 0.0, 0.0], [0.0, 11.226, 0.0], [0.0, 0.0, 11.226]], "sites_fractional": [["O", 0.0122, 0.0069, 0.6035], ["Ti", 0.6264, 0.2486, 0.0185], ["O", 0.8488, 0.4619, 0.2434], ["Ti", 0.8265, 0.0714, 0.273], ["Ti", 0.8685, 0.1396, 0.998], ["Al", 0.5987, 0.2041, 0.555], ["Al", 0.8675, 0.9508, 0.5527], ["O", 0.9907, 0.7955, 0.7545], ["N", 0.1241, 0.5826, 0.8363], ["O", 0.8353, 0.8688, 0.2743], ["Al", 0.869, 0.4299, 0.9412], ["Al", 0.2873, 0.5547, 0.8155], ["Ti", 0.0743, 0.056, 0.4233], ["Al", 0.1301, 0.5821, 0.243], ["O", 0.5574, 0.6979, 0.5121], ["O", 0.4047, 0.3594, 0.2529], ["Al", 0.5965, 0.9591, 0.4088], ["O", 0.8956, 0.0322, 0.4188], ["Al", 0.4385, 0.6553, 0.6072], ["O", 0.7355, 0.7065, 0.6894], ["O", 0.3519, 0.0276, 0.6868], ["Al", 0.7885, 0.5501, 0.6958], ["Al", 0.3745, 0.7364, 0.2529], ["Ti", 0.6999, 0.8461, 0.1804], ["Al", 0.6102, 0.5692, 0.1757], ["Al", 0.148, 0.2762, 0.6052], ["Al", 0.3328, 0.6239, 0.0714], ["Ti", 0.2849, 0.0162, 0.2951], ["O", 0.5651, 0.2775, 0.4168], ["O", 0.8774, 0.3749, 0.4575], ["O", 0.9893, 0.3213, 0.6881], ["O", 0.9053, 0.7958, 0.5222], ["Al", 0.2558, 0.0831, 0.795], ["O", 0.8471, 0.7337, 0.9058], ["O", 0.4659, 0.7798, 0.7154], ["N", 0.7371, 0.6829, 0.1445], ["O", 0.3755, 0.9034, 0.9374], ["Al", 0.0552, 0.4764, 0.718], ["O", 0.3346, 0.1529, 0.909], ["N", 0.0436, 0.2199, 0.4866], ["N", 0.9412, 0.5749, 0.6687], ["O", 0.8161, 0.0245, 0.1123], ["Al", 0.6095, 0.4798, 0.9184], ["Al", 0.6187, 1.0, 0.9472], ["Al", 0.0163, 0.7044, 0.6026], ["Al", 0.7915, 0.3267, 0.1804], ["N", 0.1315, 0.1106, 0.271], ["Ti", 0.4758, 0.7649, 0.8869], ["O", 0.525, 0.0902, 0.0407], ["O", 0.6772, 0.4799, 0.0609], ["N", 0.5937, 0.9963, 0.7824], ["O", 0.7027, 0.8926, 0.509], ["O", 0.6016, 0.6381, 0.8977], ["O", 0.9417, 0.5505, 0.018], ["Al", 0.3525, 0.0928, 0.5403], ["O", 0.2459, 0.658, 0.3204], ["Al", 0.0174, 0.7006, 0.893], ["Al", 0.0865, 0.916, 0.707], ["Ti", 0.7687, 0.4969, 0.409], ["O", 0.7123, 0.5185, 0.5595], ["N", 0.6277, 0.8523, 0.0074], ["O", 0.1463, 0.8118, 0.6062], ["N", 0.8192, 0.2985, 0.0208], ["O", 0.2652, 0.4109, 0.889], ["O", 0.7556, 0.469, 0.8307], ["Al", 0.3562, 0.3046, 0.9583], ["O", 0.0732, 0.8636, 0.3676], ["O", 0.5137, 0.2984, 0.6469], ["N", 0.5144, 0.0493, 0.5237], ["N", 0.3625, 0.6588, 0.9158], ["O", 0.018, 0.3795, 0.8945], ["O", 0.2544, 0.2708, 0.091], ["Al", 0.4926, 0.4134, 0.3658], ["O", 0.4051, 0.536, 0.7101], ["N", 0.7171, 0.1262, 0.9204], ["N", 0.6416, 0.264, 0.1794], ["Al", 0.226, 0.8612, 0.0049], ["Al", 0.1291, 0.4765, 0.9648], ["O", 0.9109, 0.1328, 0.8238], ["O", 0.5806, 0.8542, 0.2899], ["Al", 0.1536, 0.1452, 0.109], ["O", 0.8137, 0.9428, 0.7069], ["O", 0.0489, 0.1616, 0.9929], ["N", 0.1888, 0.4406, 0.6152], ["O", 0.0884, 0.6474, 0.4708], ["Ti", 0.2241, 0.533, 0.4729], ["Al", 0.0332, 0.2301, 0.8348], ["Al", 0.7114, 0.7152, 0.9825], ["O", 0.6654, 0.0744, 0.3246], ["Ti", 0.3833, 0.3872, 0.6146], ["Al", 0.8335, 0.8018, 0.7665], ["Al", 0.8769, 0.5942, 0.1576], ["Al", 0.261, 0.3862, 0.2046], ["N", 0.1413, 0.4284, 0.3242], ["N", 0.5118, 0.35, 0.9417], ["N", 0.8988, 0.2207, 0.2551], ["Ti", 0.7111, 0.7253, 0.522], ["Al", 0.3832, 0.0426, 0.0097], ["O", 0.2497, 0.0118, 0.0923], ["N", 0.3941, 0.4737, 0.4786], ["Al", 0.939, 0.7718, 0.3541], ["N", 0.756, 0.185, 0.6139], ["N", 0.4604, 0.6226, 0.1746], ["O", 0.8043, 0.6544, 0.3916], ["O", 0.2989, 0.2378, 0.5618], ["O", 0.9929, 0.6624, 0.2402], ["Al", 0.8969, 0.2622, 0.5714], ["Ti", 0.7564, 0.0937, 0.7568], ["O", 0.6244, 0.4952, 0.3212], ["O", 0.3062, 0.6808, 0.5328], ["O", 0.0917, 0.7916, 0.9892], ["Ti", 0.0073, 0.3142, 0.3523], ["O", 0.1651, 0.9645, 0.8312], ["O", 0.1602, 0.1964, 0.7471], ["Al", 0.5509, 0.1882, 0.2853], ["Ti", 0.2052, 0.7982, 0.4483], ["Ti", 0.4999, 0.9463, 0.6704], ["O", 0.3406, 0.8594, 0.343], ["O", 0.4181, 0.1013, 0.284], ["O", 0.2899, 0.7728, 0.1211], ["N", 0.2352, 0.0125, 0.4596], ["N", 0.206, 0.5189, 0.1068]]}, "structure_after_r2scan": {"lattice_angstrom": [[10.981, -0.125, 0.09], [-0.125, 11.178, 0.131], [0.09, 0.131, 11.473]], "sites_fractional": [["O", 0.0102, 0.0081, 0.6008], ["Ti", 0.6201, 0.2424, 0.0196], ["O", 0.8448, 0.4596, 0.2397], ["Ti", 0.8352, 0.0652, 0.2728], ["Ti", 0.8626, 0.1385, 0.9983], ["Al", 0.5997, 0.2034, 0.5549], ["Al", 0.8634, 0.9494, 0.5529], ["O", 0.988, 0.7954, 0.75], ["N", 0.1242, 0.5885, 0.8374], ["O", 0.8476, 0.8751, 0.2716], ["Al", 0.8625, 0.4324, 0.939], ["Al", 0.2888, 0.5566, 0.8226], ["Ti", 0.0749, 0.0607, 0.4284], ["Al", 0.1362, 0.5799, 0.2456], ["O", 0.5576, 0.6978, 0.5134], ["O", 0.4019, 0.3585, 0.2624], ["Al", 0.5992, 0.9611, 0.4063], ["O", 0.8964, 0.0318, 0.4201], ["Al", 0.4385, 0.6586, 0.6129], ["O", 0.7349, 0.6995, 0.6823], ["O", 0.3495, 0.0337, 0.6849], ["Al", 0.7864, 0.5436, 0.6904], ["Al", 0.3786, 0.7352, 0.2529], ["Ti", 0.7101, 0.8501, 0.1736], ["Al", 0.6167, 0.5742, 0.1788], ["Al", 0.1457, 0.2786, 0.6061], ["Al", 0.337, 0.6231, 0.0748], ["Ti", 0.2843, 0.0151, 0.2969], ["O", 0.5718, 0.2806, 0.4177], ["O", 0.8756, 0.3685, 0.4513], ["O", 0.9884, 0.3174, 0.6846], ["O", 0.9056, 0.7959, 0.5204], ["Al", 0.2551, 0.0882, 0.7942], ["O", 0.8463, 0.7195, 0.9032], ["O", 0.4589, 0.7834, 0.7141], ["N", 0.7494, 0.6898, 0.1519], ["O", 0.3701, 0.9046, 0.941], ["Al", 0.0553, 0.4759, 0.7258], ["O", 0.3318, 0.1555, 0.9097], ["N", 0.0449, 0.221, 0.4869], ["N", 0.9429, 0.5711, 0.6671], ["O", 0.8061, 0.0213, 0.1127], ["Al", 0.6056, 0.4853, 0.9102], ["Al", 0.6131, 0.993, 0.9489], ["Al", 0.0159, 0.7042, 0.6011], ["Al", 0.7951, 0.3214, 0.1783], ["N", 0.128, 0.111, 0.2741], ["Ti", 0.4782, 0.7678, 0.8846], ["O", 0.5215, 0.0839, 0.0437], ["O", 0.6841, 0.5205, 0.0408], ["N", 0.586, 0.9943, 0.7863], ["O", 0.7042, 0.8934, 0.5054], ["O", 0.5995, 0.6433, 0.8793], ["O", 0.9514, 0.5376, 0.0245], ["Al", 0.3521, 0.0955, 0.5384], ["O", 0.253, 0.6519, 0.3256], ["Al", 0.0206, 0.7086, 0.8854], ["Al", 0.0867, 0.918, 0.7008], ["Ti", 0.7683, 0.4937, 0.4074], ["O", 0.7127, 0.5098, 0.5561], ["N", 0.6298, 0.8424, 0.0034], ["O", 0.1474, 0.8151, 0.6027], ["N", 0.8105, 0.2992, 0.0197], ["O", 0.259, 0.4136, 0.8959], ["O", 0.751, 0.4649, 0.826], ["Al", 0.3497, 0.3064, 0.9612], ["O", 0.0809, 0.8602, 0.3646], ["O", 0.5125, 0.2928, 0.6468], ["N", 0.5163, 0.05, 0.5223], ["N", 0.3629, 0.6602, 0.9214], ["O", 0.0122, 0.3839, 0.8834], ["O", 0.2565, 0.2677, 0.0959], ["Al", 0.491, 0.4138, 0.3702], ["O", 0.4063, 0.5366, 0.7145], ["N", 0.7126, 0.123, 0.9195], ["N", 0.6357, 0.2737, 0.1748], ["Al", 0.2247, 0.8569, 0.017], ["Al", 0.1173, 0.4851, 0.9708], ["O", 0.9107, 0.1286, 0.828], ["O", 0.5912, 0.8599, 0.2863], ["Al", 0.1472, 0.1444, 0.1126], ["O", 0.8072, 0.9363, 0.7073], ["O", 0.0466, 0.1671, 0.9944], ["N", 0.1907, 0.4423, 0.6187], ["O", 0.0888, 0.6471, 0.4726], ["Ti", 0.226, 0.5358, 0.4786], ["Al", 0.0324, 0.2323, 0.8338], ["Al", 0.708, 0.6962, 0.9879], ["O", 0.6724, 0.0818, 0.3251], ["Ti", 0.3831, 0.3871, 0.6191], ["Al", 0.8266, 0.7933, 0.7678], ["Al", 0.8855, 0.5935, 0.1574], ["Al", 0.2609, 0.3835, 0.2053], ["N", 0.14, 0.4253, 0.3239], ["N", 0.5115, 0.3526, 0.9486], ["N", 0.9051, 0.2176, 0.2451], ["Ti", 0.7155, 0.7249, 0.5195], ["Al", 0.3756, 0.0436, 0.0089], ["O", 0.242, 0.0098, 0.0957], ["N", 0.3976, 0.474, 0.4853], ["Al", 0.9426, 0.77, 0.3519], ["N", 0.7557, 0.1792, 0.6165], ["N", 0.4659, 0.6268, 0.1731], ["O", 0.8088, 0.6537, 0.3919], ["O", 0.2967, 0.2393, 0.557], ["O", 0.9994, 0.6611, 0.2422], ["Al", 0.8969, 0.2615, 0.5702], ["Ti", 0.7567, 0.0883, 0.7582], ["O", 0.6235, 0.4989, 0.3206], ["O", 0.3063, 0.6794, 0.5357], ["O", 0.0864, 0.7948, 0.9885], ["Ti", 0.0092, 0.311, 0.3504], ["O", 0.1568, 0.9704, 0.8223], ["O", 0.1649, 0.2063, 0.7494], ["Al", 0.555, 0.1936, 0.2889], ["Ti", 0.2094, 0.7997, 0.4481], ["Ti", 0.4961, 0.949, 0.6709], ["O", 0.347, 0.8586, 0.3403], ["O", 0.421, 0.1016, 0.2868], ["O", 0.2862, 0.7675, 0.1277], ["N", 0.2384, 0.0087, 0.4582], ["N", 0.2058, 0.5164, 0.1091]]}, "run_times": ["r²SCAN and HSE06 on the channel's crystal in our DFT code (4 atoms): 11 s on 16 vCPUs (Intel Xeon).", "melt, quench and vibrations of the glass with PET-MAD, 6 runs (122 atoms): 1,726 to 3,180 s each on 4 vCPUs (AMD EPYC).", "r²SCAN relaxation of the glass in our DFT code, 6 runs (122 atoms): 132 to 579 s each on 16 vCPUs (AMD EPYC, Intel Xeon).", "levels of the glass in our DFT code, once with HSE06 and twice with dielectric-dependent PBE0, 6 runs (122 atoms): 209 to 655 s each on 16 vCPUs (AMD EPYC, Intel Xeon).", "melt and quench of the insulator on the channel with PET-MAD, 10 runs (305 atoms): 1,195 to 13,867 s each on 16 vCPUs (AMD EPYC, Intel Xeon).", "r²SCAN relaxation of the stack in our DFT code, 10 runs (395 atoms): 395 to 746 s each on 16 vCPUs (AMD EPYC, Intel Xeon)."]}